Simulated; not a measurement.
{"formula": "LiSr4Ag3", "space_group": "Pmm2", "property": "plasma frequency and Fermi velocity", "method": {"name": "r²SCAN", "program": "The DFT code and BoltzTraP2 26.3.1", "known_error": "In our tests on 28 metals, its plasma frequencies missed the measured ones by 13% in the median and were mostly too high, most of all in the magnets Fe and FeSn, at 1.7 and 2.6 times the measured."}, "notes": ["BoltzTraP2 interpolated the bands from 2430 irreducible k-points. The sums over the Fermi surface are at 300 K, without spin–orbit coupling. The plasma frequency is Drude's, unscreened. All electrons are taken to have one mean free path λ, which isn't calculated. Correlations that make electrons heavier are left out."], "structure": {"cell": {"a": 4.545, "b": 4.758, "c": 12.17}, "sites": [["Li", "1a", 0, 0, 0], ["Sr", "1a", 0, 0, 0.3144], ["Sr", "1b", 0, 0.5, 0.5858], ["Sr", "1c", 0.5, 0, 0.7957], ["Sr", "1d", 0.5, 0.5, 0.0901], ["Ag", "1b", 0, 0.5, 0.879], ["Ag", "1c", 0.5, 0, 0.5153], ["Ag", "1d", 0.5, 0.5, 0.3815]], "relaxed_in": "r²SCAN", "starting_structure": "a calculated one from the Alexandria database"}, "values": {"plasma_frequency_eV": 3.56, "rms_fermi_velocity_1e5_m_per_s": 5.02, "resistivity_times_mean_free_path_1e-16_ohm_m2": 21.2, "lowest_plasma_frequency_eV": 2.87, "highest_plasma_frequency_eV": 4.15, "resistivity_times_mean_free_path_along_best_axis_1e-16_ohm_m2": 16.2, "resistivity_times_mean_free_path_along_worst_axis_1e-16_ohm_m2": 32.7}, "ground_state": {"method": "r²SCAN", "program": "dft", "energy_above_hull_meV_per_atom": 9, "magnetic_order": "none"}, "notes_on_the_results": {"notes": ["The plasma frequency is 4.15 eV along b, 3.55 along a and 2.87 along c, with a root mean square of 3.56. On their own k-mesh, these sums have 0.63 states per eV and atom at the Fermi level.", "The resistivity times λ is 16.2 × 10⁻¹⁶ Ω m² along b, 20.3 along a and 32.7 along c, with a harmonic mean of 21.2."]}, "run_times": {"this_property": ["r²SCAN single point with band energies (8 atoms, 160 k-points, bands at 64 k-points): 40 s on 4 vCPUs (Intel Xeon).", "r²SCAN single point with band energies, 9 runs (8 atoms, 160 k-points): from 17 s (bands at 150 k-points) to 51 s (bands at 1,215 k-points) on 16 vCPUs (Intel Xeon), summing to 5.1 min.", "BoltzTraP2, band interpolation and Boltzmann transport, 5 runs (8 atoms): from 4 s (8 bands, 64 irreducible k-points) to 30 s (7 bands, 2,430 irreducible k-points) on 4 vCPUs (Intel Xeon), summing to 48 s.", "Together these used 87 vCPU-minutes."]}}